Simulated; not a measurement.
{"formula": "FeOSe", "space_group": "P2_1/c", "property": "relaxed structure and formation energy", "method": {"name": "r²SCAN", "program": "dft", "known_error": "On oxides and halides in our tests, it missed measured formation enthalpies by 0.07 eV per atom and volumes by 1% on average. Its competing phases and elements may have used any of our builds. Put on one zero, their energies agreed within 0.13 meV per atom in nine of ten, but about one magnetic run in fifty ended in another state."}, "notes": ["A learned potential took the relaxation's first steps, and DFT finished it. No distortion of lower symmetry was looked for, except any that an order of spins or orbitals brings, so the crystal may be unstable against one.", "The hull is built from a list of measured and predicted phases of these elements, in the same method. Most of those were relaxed by a learned potential and then loosely by DFT, which in a few left the potential's cell as it was.", "In our tests the cohesive energies of 22 transition metals missed by 0.4 eV per atom on average, and a compound carries its elements' errors in proportion.", "Our list of phases has no other structure of this formula, so none was compared.", "r²SCAN can choose the wrong magnetic order, or give one to a crystal that really has none."], "caution": "Some of these results are doubtful; see the notes after them.", "structure": {"cell": {"a": 5.741, "b": 5.471, "c": 5.617, "beta": 104.6}, "sites": [["Fe", "4e", 0.206, 0.0194, 0.2331], ["O", "4e", 0.1501, 0.1094, 0.8492], ["Se", "4e", 0.3221, 0.5995, 0.1756]], "relaxed_in": "r²SCAN", "before_relaxation": {"source": "a calculated one from the Alexandria database", "space_group": "P2_1/c", "cell": {"a": 5.932, "b": 5.694, "c": 5.741, "beta": 101.2}, "sites": [["Fe", "4e", 0.1932, 0.0328, 0.2302], ["O", "4e", 0.1459, 0.107, 0.8478], ["Se", "4e", 0.3212, 0.5833, 0.1749]]}}, "values": {"formation_energy_eV_per_atom": -0.585, "energy_above_hull_meV_per_atom": 460, "cohesive_energy_eV_per_atom": 3.93, "band_gap_eV": 0.07, "gap_is_direct": false, "least_direct_gap_eV": 0.36, "density_g_per_cm3": 5.87, "volume_Å3_per_atom": 14.23, "magnetic_order": "antiferromagnetic", "kind_of_order_is_decided_in_this_method": true, "net_moment_μB_per_formula_unit": 0.0, "dimensions_of_bonding": 3, "is_polar": false, "nearest_neighbours_Å": {"O–Se": 1.93, "Fe–O": 2.1}, "neighbours": {"Fe": "3 O (1 at 2.10, 1 at 2.16 and 1 at 2.18 Å) and 3 Se (1 at 2.44, 1 at 2.49 and 1 at 2.66 Å) [FeO₃Se₃ octahedron, angles 81 to 100°; 2 more Se at 3.23 to 3.28 Å]", "O": "1 Se at 1.93 Å and 3 Fe (1 at 2.10, 1 at 2.16 and 1 at 2.18 Å)", "Se": "1 O at 1.93 Å and 3 Fe (1 at 2.44, 1 at 2.49 and 1 at 2.66 Å)"}, "shortest_distances_of_other_pairs_Å": {"Fe–Fe": 3.06}, "lowest_mixture_of_other_formulas": [{"formula": "Fe2O3", "space_group": "R-3c", "share_of_atoms": 0.556, "formation_energy_eV_per_atom": -1.688, "structure_is_from": "the Materials Project"}, {"formula": "Fe4Se5", "space_group": "P4/n", "share_of_atoms": 0.25, "formation_energy_eV_per_atom": -0.429, "structure_is_from": "our own calculations"}, {"formula": "Se", "share_of_atoms": 0.194}], "energy_above_that_mixture_meV_per_atom": 460}, "notes_on_the_results": {"notes": ["Through its 3 O, Fe shares an edge with 1 Fe, and corners with 4 Fe (Fe–O–Fe 117 to 121°). That count leaves out Se.", "The formation energy is relative to ferromagnetic bcc Fe, O₂ molecules and trigonal Se.", "The relaxed crystal is itself among the listed phases, one from Alexandria.", "The band gap is indirect, from a point near k = (0.15, 0, 0.16) to a point near k = (0.41, 0.1, −0.39). The least direct gap lies at a point near k = (0.37, 0.12, −0.41). Here k is in the reciprocal axes of the conventional cell.", "Without a U, the gap in r²SCAN of a compound with moments on an open d shell can be several times too narrow."]}, "run_times": {"relaxation_and_ground_state": ["The learned potential PET-OMat, first guess at the structure, which DFT may not use (12 atoms): 11 s on 4 vCPUs (Intel Xeon).", "r²SCAN single point, 2 runs (12 atoms): 17 s (200 k-points, light settings) and 26 s (48 k-points, spin-polarised) on 4 vCPUs (AMD EPYC).", "r²SCAN single point, 19 runs (spin-polarised): from 11 s (12 atoms, 200 k-points, light settings) to 34 s (12 atoms, 490 k-points) on 16 vCPUs (AMD EPYC), summing to 5.8 min.", "r²SCAN relaxation, 6 runs: from 18 s (12 atoms, 96 k-points, spin-polarised, 8 steps) to 54 s (24 atoms, 60 k-points, spin-polarised, 12 steps) on 16 vCPUs (AMD EPYC), summing to 2.9 min.", "r²SCAN relaxation (12 atoms, 72 k-points, 2 steps): 12 s on 4 vCPUs (AMD EPYC).", "r²SCAN single point with band energies, 3 runs (12 atoms, 240 k-points, spin-polarised): from 23 s (bands at 89 k-points) to 40 s (bands at 357 k-points) on 16 vCPUs (AMD EPYC), summing to 90 s.", "Together these used 2.8 vCPU-hours."]}}